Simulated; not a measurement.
{"material": "amorphous SiO₂/largely crystalline HfO₂ with an oxide layer of 50% B and 50% In", "family": "dipole layers between amorphous silica and largely crystalline hafnia", "design": {"dopant": "B", "codopant": "In", "share": 50}, "added_cations_1e14_per_cm2": {"B": 3.63, "In": 3.63}, "method": "Learned potentials made this structure. NEP89 quenched the two films, and PET-MAD relaxed them, and then, with every mass set to 25 u, melted the middle of the stack at 5000 K, held it at 3200 K for 4.5 ps, cooled it to 1400 K in 9 ps and then to 100 K, and relaxed it. r²SCAN at 500 eV (PAW, Γ point, dipole correction) then relaxed it for up to 12 steps, towards 0.12 eV/Å. Atoms tagged 0 stayed where the potentials put them, and those tagged 2 moved as one body. The undoped stacks' and crystalline oxides' values were calculated beforehand in the DFT code, with the same PAW files. A threshold shift is the vacuum step of a blank, which is the same stack with a layer of HfO₂, less this stack's.", "check_against_measurements": "This method missed its check: for six elements, differences between mean shifts were 0.32 V off, where 0.25 was allowed and predicting no change gives 0.44. That supports a large change's direction, and not its size. The other quantities are unchecked. No measured shift was compared for B. No measured shift was compared for In.", "limits": "There is no silicon channel, gate metal or fixed charge, and the layer was put at the interface by hand. The potentials have no explicit long-range electrostatics. PET-MAD's energies favour large dipoles more than r²SCAN's do, so it probably exaggerates differences between layers. The slab's free faces can set its gap. The melt's height is fixed by an assumed volume for each oxide, which the added thickness mostly repeats.", "note": "This is one small glass. Its step scatters from glass to glass by 0.6 to 1.2 V, depending on the layer, so only the mean of many is a prediction. A state's shares are as the DFT code divides it among the atoms, and another division would give other shares.", "zero_of_the_shifts": "The blank only adds HfO₂ to HfO₂, which should shift nothing, yet its vacuum step lies 0.26 ± 0.05 V from that of the stack with no layer, for an unknown cause. So the zero of these shifts is unsure by about that much, and those from the blank were mostly more negative than the measured ones. This layer's mean shift is negative from the blank and positive from the stack with no layer, so the calculation doesn't show which way it moves a threshold.", "threshold_shift_of_all_cells_V": {"mean": -0.071, "standard_error": 0.074, "cells": 126, "mean_from_the_stack_with_no_layer": 0.189}, "r2SCAN": {"vacuum_step_hafnia_less_silica_eV": 0.084, "slab_gap_eV": 2.941, "highest_filled_state_shares": {"Si": 0.0, "O": 0.96, "Hf": 0.04, "In": 0.0, "B": 0.0}, "lowest_empty_state_shares": {"Si": 0.04, "O": 0.55, "Hf": 0.02, "In": 0.35, "B": 0.04}, "threshold_shift_V": -1.592, "largest_force_left_eV_per_angstrom": 0.063, "dopants": {"B": {"effective_coordination_number": 3.19, "oxygen_bond_angstrom": 1.403, "share_of_its_oxygens_on_Si": 0.23, "share_of_its_oxygens_on_Hf": 0.54}, "In": {"effective_coordination_number": 5.07, "oxygen_bond_angstrom": 2.118, "share_of_its_oxygens_on_Si": 0.47, "share_of_its_oxygens_on_Hf": 0.53}}, "Si_O_Si_bridges": 41, "oxygens_on_one_Si": 14, "O_O_bonds": 0}, "structure_from_the_learned_potentials": {"cell_angstrom": [10.5, 10.5, 29.0], "elements": "Si O O O O O O Si O Si O O Si O Si Si O O O O O O O Si O Si Si Si O Si O O Si O Si O O O Si Si O O O O O O Si Si O O O O O O Si Si O O O O O Si Si O O O O Si O Si O Si O Hf Hf O Hf Hf Hf O O Hf Hf O O Hf Hf O Hf O O O O O O O Hf O Hf Hf O O O Hf O O O O O O Hf O O Hf O O O Hf O O O Hf O O O Hf O Hf O O O O O O O Hf Hf O Hf Hf O O O O O In In O O O O O In O B O B B O O O In B O", "tags": "00010101010100010110011010101001110000010110100111100011001011001011111012222121222122121121212221111221221122111111122222211221112121211221211111111111111111111111", "positions_angstrom": [[4.192, 7.309, 6.373], [10.113, 2.678, 7.049], [5.676, 0.878, 5.251], [2.438, 1.446, 12.969], [7.445, 2.252, 6.757], [3.733, 5.211, 12.692], [2.158, 2.069, 6.528], [3.715, 4.103, 13.897], [2.629, 6.923, 6.146], [1.159, 2.186, 12.233], [1.363, 6.406, 8.474], [2.274, 6.782, 10.975], [7.486, 5.762, 8.708], [6.693, 7.176, 8.594], [5.198, 10.013, 6.07], [8.302, 0.282, 9.882], [8.448, 8.192, 6.507], [7.728, 5.533, 10.272], [8.721, 6.795, 14.323], [10.499, 6.681, 6.106], [5.989, 3.708, 5.383], [3.552, 2.847, 10.634], [0.127, 8.116, 10.195], [3.377, 1.341, 7.323], [9.387, 10.362, 11.033], [1.363, 6.176, 6.846], [7.2, 6.421, 14.084], [5.959, 2.256, 6.134], [6.673, 5.858, 15.498], [1.162, 3.162, 7.209], [6.44, 9.789, 7.092], [6.93, 5.388, 12.848], [0.958, 6.732, 9.993], [6.362, 7.768, 13.73], [8.837, 1.728, 7.354], [5.156, 6.067, 6.014], [8.263, 9.516, 8.91], [6.666, 4.734, 7.754], [5.213, 7.354, 9.211], [10.2, 7.276, 13.91], [4.788, 8.552, 5.467], [6.632, 2.736, 15.298], [4.738, 6.39, 10.447], [4.737, 2.256, 7.234], [5.384, 8.815, 10.015], [1.644, 3.34, 8.765], [6.424, 5.077, 6.16], [4.888, 8.254, 14.109], [4.63, 0.076, 11.428], [1.168, 3.786, 12.106], [0.348, 6.002, 13.126], [8.926, 6.031, 8.024], [8.643, 1.626, 8.962], [3.774, 10.405, 6.74], [0.011, 4.889, 12.014], [7.564, 4.581, 11.569], [4.245, 7.67, 7.971], [7.83, 5.786, 5.659], [3.931, 7.85, 12.73], [1.404, 4.589, 6.523], [1.478, 9.636, 11.77], [10.469, 9.168, 11.436], [8.938, 6.659, 6.514], [8.978, 0.225, 6.742], [0.017, 1.746, 13.307], [2.813, 1.052, 8.821], [0.039, 5.528, 10.54], [2.333, 2.272, 9.778], [1.127, 1.669, 10.711], [3.674, 6.511, 11.708], [9.053, 4.151, 12.159], [8.029, 9.513, 7.299], [5.369, 9.555, 17.475], [9.51, 1.549, 23.322], [4.263, 9.382, 22.221], [0.764, 7.943, 23.746], [6.012, 1.547, 23.323], [2.435, 3.928, 16.414], [9.51, 6.798, 23.321], [4.416, 9.082, 20.12], [2.512, 8.266, 21.929], [7.76, 9.385, 22.224], [2.512, 6.795, 23.318], [9.227, 3.755, 15.393], [0.758, 5.503, 23.688], [0.762, 4.132, 22.22], [9.513, 10.4, 19.592], [7.756, 5.505, 23.694], [2.501, 5.125, 19.55], [4.273, 7.755, 15.504], [7.763, 2.697, 23.748], [0.616, 2.735, 16.552], [6.012, 3.018, 21.933], [2.471, 8.54, 17.357], [7.763, 7.947, 23.749], [4.261, 7.944, 23.747], [7.76, 4.135, 22.222], [2.963, 0.196, 18.458], [1.576, 1.597, 18.212], [3.641, 9.946, 16.531], [7.703, 9.582, 20.028], [2.512, 3.015, 21.927], [4.26, 2.694, 23.747], [1.132, 6.964, 17.042], [7.757, 0.256, 23.697], [9.5, 0.296, 21.737], [9.326, 4.247, 17.697], [2.901, 1.544, 16.254], [0.764, 2.694, 23.746], [2.507, 0.291, 21.736], [2.546, 8.898, 19.434], [5.122, 6.956, 18.638], [2.001, 7.015, 19.339], [6.134, 5.371, 19.609], [9.617, 0.612, 15.366], [2.522, 3.345, 18.372], [6.843, 1.748, 13.211], [0.762, 9.382, 22.22], [9.51, 8.27, 21.933], [6.007, 0.295, 21.737], [0.758, 0.253, 23.69], [4.262, 4.133, 22.22], [2.508, 5.541, 21.735], [10.1, 6.887, 18.199], [4.866, 2.942, 13.527], [6.012, 6.796, 23.322], [6.006, 5.544, 21.735], [6.101, 8.662, 19.108], [0.683, 9.411, 20.037], [0.537, 7.626, 15.231], [4.262, 0.253, 23.692], [7.564, 6.836, 19.409], [6.013, 8.268, 21.933], [4.307, 4.523, 20.132], [9.499, 5.545, 21.736], [1.257, 1.2, 15.022], [9.347, 5.522, 19.468], [9.511, 3.02, 21.933], [2.512, 1.546, 23.32], [3.058, 10.051, 12.824], [4.261, 5.502, 23.691], [9.962, 8.47, 12.818], [6.726, 3.374, 11.02], [0.636, 4.568, 20.043], [10.486, 1.57, 19.319], [8.637, 2.096, 14.24], [5.281, 2.109, 11.45], [2.301, 3.453, 14.385], [4.121, 4.694, 15.346], [0.719, 0.168, 16.883], [7.792, 4.296, 20.056], [6.731, 0.349, 10.478], [4.891, 6.161, 16.71], [2.199, 9.981, 14.692], [9.843, 0.153, 16.656], [5.934, 4.548, 17.767], [6.093, 2.488, 14.095], [10.172, 3.96, 16.51], [0.686, 5.02, 16.319], [2.848, 5.686, 17.395], [8.994, 10.278, 17.614], [7.504, 4.202, 16.552], [5.599, 9.991, 10.608], [4.678, 9.851, 14.204]]}, "structure_after_r2SCAN": {"cell_angstrom": [10.5, 10.5, 29.0], "elements": "Si O O O O O O Si O Si O O Si O Si Si O O O O O O O Si O Si Si Si O Si O O Si O Si O O O Si Si O O O O O O Si Si O O O O O O Si Si O O O O O Si Si O O O O Si O Si O Si O Hf Hf O Hf Hf Hf O O Hf Hf O O Hf Hf O Hf O O O O O O O Hf O Hf Hf O O O Hf O O O O O O Hf O O Hf O O O Hf O O O Hf O O O Hf O Hf O O O O O O O Hf Hf O Hf Hf O O O O O In In O O O O O In O B O B B O O O In B O", "tags": "00010101010100010110011010101001110000010110100111100011001011001011111012222121222122121121212221111221221122111111122222211221112121211221211111111111111111111111", "positions_angstrom": [[4.192, 7.309, 6.373], [10.113, 2.678, 7.049], [5.676, 0.878, 5.251], [2.286, 1.392, 12.907], [7.445, 2.252, 6.757], [3.634, 5.201, 12.615], [2.158, 2.069, 6.528], [3.547, 4.074, 13.795], [2.629, 6.923, 6.146], [1.028, 2.148, 12.158], [1.363, 6.406, 8.474], [2.178, 6.771, 10.94], [7.486, 5.762, 8.708], [6.693, 7.176, 8.594], [5.198, 10.013, 6.07], [8.264, 0.288, 9.872], [8.448, 8.192, 6.507], [7.676, 5.559, 10.274], [8.573, 6.686, 14.179], [10.499, 6.681, 6.106], [5.989, 3.708, 5.383], [3.476, 2.835, 10.661], [0.04, 8.112, 10.116], [3.377, 1.341, 7.323], [9.324, 10.361, 11.032], [1.363, 6.176, 6.846], [7.041, 6.339, 14.003], [5.959, 2.256, 6.134], [6.497, 5.793, 15.411], [1.162, 3.162, 7.209], [6.44, 9.789, 7.092], [6.756, 5.281, 12.786], [0.874, 6.728, 9.964], [6.237, 7.702, 13.635], [8.837, 1.728, 7.354], [5.156, 6.067, 6.014], [8.263, 9.516, 8.91], [6.666, 4.734, 7.754], [5.213, 7.354, 9.211], [10.046, 7.209, 13.816], [4.788, 8.552, 5.467], [6.41, 2.584, 15.246], [4.674, 6.38, 10.406], [4.737, 2.256, 7.234], [5.384, 8.801, 10.009], [1.644, 3.34, 8.765], [6.424, 5.077, 6.16], [4.779, 8.231, 14.018], [4.562, 0.074, 11.353], [1.039, 3.739, 11.96], [0.26, 5.953, 13.058], [8.926, 6.031, 8.024], [8.643, 1.626, 8.962], [3.774, 10.405, 6.74], [-0.101, 4.859, 11.936], [7.463, 4.544, 11.512], [4.245, 7.67, 7.971], [7.83, 5.786, 5.659], [3.829, 7.843, 12.633], [1.404, 4.589, 6.523], [1.382, 9.578, 11.73], [10.376, 9.129, 11.386], [8.938, 6.659, 6.514], [8.978, 0.225, 6.742], [-0.145, 1.717, 13.195], [2.813, 1.052, 8.821], [-0.067, 5.53, 10.474], [2.29, 2.252, 9.776], [1.061, 1.608, 10.639], [3.587, 6.5, 11.645], [8.944, 4.132, 12.102], [8.029, 9.513, 7.299], [5.14, 9.478, 17.361], [9.219, 1.506, 23.149], [3.971, 9.34, 22.048], [0.472, 7.901, 23.573], [5.72, 1.505, 23.15], [2.201, 3.851, 16.271], [9.219, 6.756, 23.148], [4.118, 9.026, 19.959], [2.221, 8.223, 21.756], [7.469, 9.343, 22.052], [2.22, 6.753, 23.145], [8.979, 3.698, 15.241], [0.467, 5.46, 23.515], [0.47, 4.089, 22.047], [9.222, 10.359, 19.436], [7.465, 5.462, 23.522], [2.221, 5.058, 19.399], [4.105, 7.713, 15.371], [7.471, 2.655, 23.576], [0.365, 2.652, 16.38], [5.72, 2.975, 21.76], [2.25, 8.458, 17.217], [7.471, 7.904, 23.576], [3.969, 7.901, 23.574], [7.468, 4.093, 22.05], [2.695, 0.123, 18.312], [1.304, 1.532, 18.076], [3.417, 9.885, 16.449], [7.426, 9.528, 19.867], [2.22, 2.973, 21.755], [3.968, 2.652, 23.574], [0.895, 6.875, 16.936], [7.465, 0.213, 23.524], [9.208, 0.254, 21.565], [9.082, 4.152, 17.543], [2.644, 1.512, 16.133], [0.472, 2.651, 23.573], [2.215, 0.249, 21.563], [2.257, 8.828, 19.287], [4.828, 6.882, 18.524], [1.701, 6.946, 19.153], [5.849, 5.287, 19.459], [9.405, 0.472, 15.182], [2.226, 3.283, 18.236], [6.669, 1.74, 13.103], [0.47, 9.339, 22.048], [9.219, 8.227, 21.76], [5.715, 0.252, 21.564], [0.467, 0.21, 23.517], [3.97, 4.09, 22.047], [2.216, 5.498, 21.563], [9.825, 6.791, 18.031], [4.696, 2.905, 13.444], [5.72, 6.753, 23.149], [5.714, 5.502, 21.562], [5.832, 8.579, 19.001], [0.386, 9.367, 19.85], [0.344, 7.607, 15.134], [3.97, 0.21, 23.52], [7.282, 6.763, 19.26], [5.721, 8.226, 21.761], [4.021, 4.447, 19.965], [9.208, 5.502, 21.563], [1.043, 1.086, 14.909], [9.066, 5.453, 19.322], [9.22, 2.977, 21.76], [2.22, 1.504, 23.147], [2.967, 10.034, 12.757], [3.97, 5.459, 23.518], [9.817, 8.397, 12.716], [6.673, 3.35, 10.86], [0.353, 4.518, 19.883], [10.184, 1.527, 19.123], [8.464, 2.013, 14.148], [5.235, 2.104, 11.389], [2.115, 3.446, 14.222], [3.933, 4.629, 15.256], [0.486, 0.078, 16.736], [7.513, 4.22, 19.879], [6.684, 0.356, 10.428], [4.661, 6.114, 16.59], [2.085, 9.905, 14.595], [9.61, 0.036, 16.49], [5.656, 4.466, 17.623], [5.897, 2.424, 14.025], [9.927, 3.886, 16.358], [0.445, 4.943, 16.182], [2.613, 5.608, 17.249], [8.744, 10.186, 17.436], [7.254, 4.095, 16.46], [5.555, 9.995, 10.575], [4.594, 9.829, 14.094]]}, "run_times": ["melt and quench of 2 cells with the learned potential PET-MAD, 64 runs (164 atoms): 2,041 to 6,182 s each on 4 vCPUs (AMD EPYC, Intel Xeon).", "r²SCAN relaxation, 128 runs (164 atoms): 115 to 1,090 s each on 16 vCPUs (AMD EPYC, Intel Xeon).", "HSE06 single point, 4 runs (164 atoms): 442 to 849 s each on 16 vCPUs (AMD EPYC, Intel Xeon)."]}